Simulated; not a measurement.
{"formula": "PuPS4", "space_group": "P-1", "property": "refractive index and optical absorption", "method": {"name": "r²SCAN+rVV10 by independent particles, moved to HSE06's gap, without excitons, local fields, phonons or spin–orbit coupling", "program": "dft", "known_error": "We have no test on magnets, and in our tests on 54 other crystals with direct gaps over 1.2 eV, it missed the refractive index measured below the gap by 3% on average."}, "notes": ["Spin–orbit coupling, which is left out, splits a partly filled f shell, and may change the gap and this spectrum markedly.", "The onsets share the error of HSE06's gap. We have no test on such magnets, and in our tests on four magnetic dioxides of actinides HSE06 missed the measured gap by 0.3 eV on average.", "The remaining notes are on the crystal's structure and ground state.", "A partly filled 5f shell has several states in r²SCAN, and a calculation can end in one that is up to 0.1 eV per atom above the lowest, with another gap and another ranking of the magnetic orders.", "r²SCAN puts the filled 5f levels of plutonium too high and the empty ones too low, so the real gap may be much wider than r²SCAN's.", "With spin–orbit coupling a gap in r²SCAN+rVV10 is usually too narrow, so it needn't be nearer the real one than the gap without.", "r²SCAN+rVV10 can choose the wrong magnetic order, or give one to a crystal that really has none."], "caution": "Some of these results are doubtful; see the notes after them.", "structure": {"cell": {"a": 6.542, "b": 6.509, "c": 6.857, "alpha": 86.42, "beta": 86.75, "gamma": 84.39}, "sites": [["Pu", "2i", 0.2169, 0.214, 0.0672], ["P", "2i", 0.2951, 0.7576, 0.7876], ["S", "2i", 0.0973, 0.0182, 0.7359], ["S", "2i", 0.1146, 0.5223, 0.7543], ["S", "2i", 0.3669, 0.7595, 0.079], ["S", "2i", 0.4489, 0.2578, 0.3871]], "relaxed_in": "r²SCAN+rVV10", "starting_structure": "a calculated one from the Alexandria database"}, "values": {"refractive_index_at_long_wavelengths": 2.25, "electronic_permittivity": 5.05, "refractive_index_at_589_nm": 2.34, "refractive_index_at_589_nm_by_polarisation": {"at 17° from c": 2.23, "at 13° from b": 2.36, "nearly perpendicular to the bc plane": 2.44}, "birefringence_at_long_wavelengths": 0.169, "birefringence_at_589_nm": 0.21, "abbe_number": null, "onset_of_direct_absorption_at_1_per_μm_eV": 2.73, "onset_above_band_gap_eV": 0.02, "onset_of_direct_absorption_at_10_per_μm_eV": 4.25, "direct_absorption_at_589_nm_per_μm": 0, "efficiency_of_an_ideal_solar_cell_0.5_μm_thick_by_direct_absorption_percent": 7.9}, "ground_state": {"method": "r²SCAN+rVV10", "program": "dft", "energy_above_hull_meV_per_atom": 5, "magnetic_order": "ferromagnetic", "kind_of_order_is_decided_in_this_method": false}, "notes_on_the_results": {"notes": ["Every transition is moved up by 2.02 eV, which makes the least direct gap 2.73 eV, as in HSE06. The band gap in HSE06 is 2.71 eV, and without phonons nothing is absorbed between the two.", "The transition across r²SCAN+rVV10's least direct gap, at Γ, is weak: its Kane energy 2|p|²/m is 0.02 eV, as a mean over polarisations. No transition at that point up to 3.0 eV higher has a mean Kane energy of 1 eV.", "Some polarisation reaches 1 per μm at 2.73 eV, and at 2.93 eV all of them do, a spread of 0.20 eV. The first polarisation lies at 47° from a and the last at 11° from c, 81° apart.", "Up to 10 eV, the mean ε₂, smoothed by 0.1 eV, has peaks of 0.98 at 3.1 eV and 8.4 at 9.6 eV.", "The mean index rises by 0.1058 from 656 to 486 nm, for an Abbe number of 12.7, which doesn't count, since the crystal absorbs at or near those wavelengths.", "Sunlight (AM1.5G) offers 3.9 mA/cm² above the band gap of 2.71 eV, of which a film 500 nm thick on a mirror, with no reflection at its front, absorbs 3.6. With only the radiative loss of a perfect absorber with that gap, a film's efficiency would be 7.9%. That is as uncertain as the absorption near the edge.", "The shift exceeds the gap that it corrects, so the strength of the absorption near the edge is uncertain. Where that absorption is strong, the index is uncertain too, even at long wavelengths. In a magnet one shift for all transitions is crude, and those within an ion's own shell, which colour many such crystals, are missing. Local fields would lower the index and the absorption most for light polarised perpendicular to its layers. In our tests on four layered semiconductors, that index less the one within the layers was 0.2 to 0.6 too high, so a large birefringence may be half the real one, and a small one many times too small or of the wrong sign. With Pu, spin–orbit coupling could lower the edge by anything from almost nothing to about 1.2 eV, and no value from this spectrum is corrected for that. If p, d or f levels of Pu form a band edge, spin–orbit coupling mixes them, which can brighten a weak or forbidden transition, though not one that parity forbids, and can shrink the spread between polarisations. r²SCAN+rVV10 misplaces the f levels of Pu, so the transitions from or to them are unreliable.", "The remaining notes are on the crystal's structure and ground state.", "The crystal lies 5 meV per atom above another structure of this formula, one built by analogy with a form of LuPS₄, in space group P2_1/c.", "The ground state's moments on plutonium are the spins alone, without the orbital moments that spin–orbit coupling brings. The real moments on plutonium, and their order, may be quite different, or they may vanish.", "The magnetic order is undecided, since the lowest states are too close to rank with confidence."]}, "run_times": {"this_property": ["HSE06 single point with band energies, 2 runs (12 atoms, 36 k-points, bands at 9 k-points, spin-polarised): 6.2 to 12 min each on 16 vCPUs.", "PBEsol+U single point, 2 runs (12 atoms, 12 k-points, spin-polarised): 8 to 22 s each on 4 vCPUs (AMD EPYC).", "PBEsol+U search for the lowest filling of the orbitals (12 atoms, 12 k-points, spin-polarised, light settings): 40 s on 4 vCPUs (AMD EPYC).", "r²SCAN+rVV10 single point with independent-particle optics, 2 runs (12 atoms, 160 k-points, spin-polarised): 94 s (1 k-point for the optics, 43 empty bands) and 14 min (78 empty bands, k·p interpolation between the k-points) on 16 vCPUs (Intel Xeon).", "Together these used 9.1 vCPU-hours."]}}